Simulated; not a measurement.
{"formula": "AgMgVO4", "space_group": "Pnma", "property": "effective masses", "method": {"name": "r²SCAN without spin–orbit coupling or phonons, as the bare bands' conductivity masses, averaged over each edge's carriers at 300 K", "program": "The DFT code and BoltzTraP2 26.3.1"}, "notes": ["A carrier's mass is the harmonic mean over directions.", "The distance to the next band is the least at one k-point, among the states within 0.1 eV of the edge.", "A density-of-states mass gives the effective density of states at 300 K, and can lie under the conductivity mass where a band isn't parabolic.", "Coordinates of k are in the reciprocal axes of the conventional cell.", "The remaining notes are on the crystal's structure and ground state.", "r²SCAN puts Cu's and Ag's filled d levels too high, so such a compound's gap is typically 0.8 to 1.5 eV too narrow, and can close."], "caution": "Some of these results are doubtful; see the notes after them.", "values": {"electron_mass_mₑ": 2.8, "electron_masses_by_direction_mₑ": {"along b": 1.8, "along a": 3.1, "along c": 5.5}, "electron_density_of_states_mass_mₑ": 2.4, "effective_density_of_conduction_states_at_300_K_per_cm3": 9.6e+19, "conduction_bottom_at": "Γ", "distance_to_the_next_conduction_band_eV": 0.0, "hole_mass_mₑ": 3.1, "hole_masses_by_direction_mₑ": {"along b": 1.7, "along a": 4.0, "along c": 7.5}, "hole_density_of_states_mass_mₑ": 8.9, "effective_density_of_valence_states_at_300_K_per_cm3": 6.6e+20, "valence_top_at": "near k = (0, 0.5, 0.4)", "distance_to_the_next_valence_band_eV": 0.0}, "structure": {"cell": {"a": 9.408, "b": 6.704, "c": 5.315}, "sites": [["Ag", "4c", 0.1508, 0.25, 0.4969], ["Mg", "4a", 0, 0, 0], ["V", "4c", 0.3218, 0.25, 0.023], ["O", "4c", 0.1348, 0.25, 0.0583], ["O", "4c", 0.3842, 0.25, 0.7141], ["O", "8d", 0.1145, 0.5516, 0.6833]], "relaxed_in": "r²SCAN", "starting_structure": "a calculated one from the Materials Project"}, "ground_state": {"method": "r²SCAN", "program": "dft", "energy_above_hull_meV_per_atom": 11, "magnetic_order": "none"}, "notes_on_the_results": {"on_the_method": {"known_error": "We have no test on bands as narrow as its holes', whose masses depend strongly on the functional, and whose real carriers often hop as small polarons, while in our tests the electrons' masses of 12 semiconductors were 8% off HSE06's."}}, "run_times": {"this_property": ["r²SCAN single point with band energies, 6 runs (28 atoms, 36 k-points): from 17 s (bands at 40 k-points) to 92 s (bands at 320 k-points) on 16 vCPUs, summing to 4.1 min.", "r²SCAN single point with band energies (28 atoms, 36 k-points, bands at 1 k-point): 24 s on 4 vCPUs (Intel Xeon).", "BoltzTraP2, band interpolation and Boltzmann transport (28 atoms, 16 bands, 595 irreducible k-points): 18 s on 4 vCPUs (AMD EPYC).", "Together these used 68 vCPU-minutes."]}}